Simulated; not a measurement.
{"formula": "As2S3", "space_group": "P-1", "property": "dielectric response", "method": {"name": "r²SCAN perturbation theory for the field, and r²SCAN+rVV10 finite displacements for the vibrations, at 0 K", "program": "dft", "known_error": "In our tests against measurements, in r²SCAN, electronic permittivities of main-group and closed-shell compounds were typically 4% too high (65 crystals), and static ones under 20 were 4% off (85, mostly measured at room temperature)."}, "notes": ["The indices and the reflectance, at normal incidence, hold well below the gap and above the vibrations, and the polarisability is by Clausius and Mossotti's relation. A single permittivity is a mean over directions, and the single index and the reflectance follow from the mean electronic permittivity. The principal indices are listed lowest first, and the birefringence is their spread.", "Tensors have x along a and y in the plane of a and b, and a Born tensor is that of the atom at its site's listed position, with a row for each direction of the field. An element's sites are numbered in the structure's order.", "The listed frequencies are harmonic, at Γ and transverse, with each degenerate set given once. Stability away from Γ wasn't calculated.", "The remaining notes are on the crystal's structure and ground state.", "A real form can lie above another if it is made at high pressure or temperature. DFT can also misrank two forms, as r²SCAN puts rutile above anatase, and hcp Co above bcc.", "The gap in r²SCAN+rVV10 is typically 20 to 30% too narrow, by our tests."], "caution": "Some of these results are doubtful; see the notes after them.", "structure": {"cell": {"a": 5.759, "b": 8.808, "c": 10.269, "alpha": 77.9, "beta": 76.13, "gamma": 89.86}, "sites": [["As", "2i", 0.0647, 0.137, 0.3317], ["As", "2i", 0.1882, 0.8271, 0.1626], ["As", "2i", 0.3763, 0.6763, 0.834], ["As", "2i", 0.3914, 0.3616, 0.6722], ["S", "2i", 0.0546, 0.2759, 0.6262], ["S", "2i", 0.0987, 0.0803, 0.1213], ["S", "2i", 0.2473, 0.4235, 0.8809], ["S", "2i", 0.2427, 0.3802, 0.2521], ["S", "2i", 0.3112, 0.776, 0.6228], ["S", "2i", 0.4986, 0.1182, 0.7555]], "relaxed_in": "r²SCAN+rVV10", "starting_structure": "a measured one from the Crystallography Open Database"}, "values": {"static_permittivity": 8.09, "electronic_permittivity": 6.24, "ionic_permittivity": 1.85, "refractive_index": 2.5, "principal_refractive_indices": [2.259, 2.571, 2.648], "birefringence": 0.389, "reflectance_below_the_gap": 0.183, "electronic_polarisability_Å3_per_formula_unit": 18.7, "static_permittivity_tensor": [[9.49, 0.04, 0.11], [0.04, 9.1, 0.27], [0.11, 0.27, 5.68]], "electronic_permittivity_tensor": [[7.01, 0.02, 0.07], [0.02, 6.61, 0.1], [0.07, 0.1, 5.11]], "born_charges_e": [{"site": "As1", "mean": 2.08, "tensor": [[2.27, 0.74, -0.72], [-0.31, 2.58, 0.89], [0.01, 0.3, 1.41]]}, {"site": "As2", "mean": 1.87, "tensor": [[2.32, 0.36, -0.47], [-0.34, 2.11, -0.85], [-0.01, -0.14, 1.19]]}, {"site": "As3", "mean": 1.85, "tensor": [[2.31, -0.4, 0.54], [0.34, 2.13, -0.88], [0.12, -0.16, 1.12]]}, {"site": "As4", "mean": 2.05, "tensor": [[2.31, -0.66, 0.75], [0.31, 2.58, 0.87], [-0.01, 0.25, 1.26]]}, {"site": "S1", "mean": -1.35, "tensor": [[-2.1, -0.53, 0.56], [-0.68, -1.1, 0.48], [0.1, -0.02, -0.86]]}, {"site": "S2", "mean": -1.32, "tensor": [[-0.76, 0.11, 0.06], [0.28, -2.2, -0.92], [-0.25, -0.18, -1.01]]}, {"site": "S3", "mean": -1.27, "tensor": [[-0.77, -0.09, -0.14], [-0.27, -2.19, -0.93], [0.17, -0.19, -0.85]]}, {"site": "S4", "mean": -1.31, "tensor": [[-1.74, -0.41, 0.84], [-0.35, -1.44, 0.4], [0.13, 0.07, -0.73]]}, {"site": "S5", "mean": -1.33, "tensor": [[-2.08, 0.5, -0.58], [0.67, -1.07, 0.51], [-0.12, 0.01, -0.84]]}, {"site": "S6", "mean": -1.28, "tensor": [[-1.76, 0.39, -0.84], [0.33, -1.4, 0.43], [-0.13, 0.06, -0.67]]}], "infrared_active_frequencies_cm-1": [58, 63, 73, 84, 96, 109, 123, 132, 133, 143, 161, 168, 175, 191, 195, 306, 308, 319, 334, 334, 341, 358, 362, 372, 378, 387, 391], "permittivity_that_each_adds": [0.03, 0.02, 0.01, 0.05, 0.05, 0.05, 0.1, 0.02, 0.0, 0.07, 0.01, 0.03, 0.01, 0.0, 0.08, 0.57, 0.52, 0.04, 0.02, 0.02, 0.0, 0.01, 0.09, 0.01, 0.0, 0.02, 0.01], "other_optical_frequencies_cm-1": [13, 36, 38, 58, 64, 69, 79, 99, 118, 119, 134, 135, 143, 159, 173, 178, 188, 195, 308, 313, 315, 332, 333, 345, 357, 374, 375, 381, 387, 389], "highest_polar_longitudinal_frequency_cm-1": 392}, "measured": ["Measured on As2S3 (phase not stated): electronic permittivity 7.5.", "Measured on As2S3 (P21/c): electronic permittivity 7.5.", "Measured on As2S3 (amorphous): refractive index 2.412 (at 3800 nm).", "Measured on As2S3 (amorphous): refractive index 2.4 (infrared).", "Measured on As2S3 (amorphous): refractive index 2.4 (at 2000 nm).", "Measured on As2S3 (orpiment, P21/c): size of the birefringence 0.62 (at 589 nm).", "Measured on As2S3 (orpiment, P21/c): size of the birefringence 0.6 (at 589 nm).", "Measured on As2S3 (amorphous): static permittivity 8.1 (10^3 to 10^6 Hz).", "Measured on As2S3 (amorphous): static permittivity 8.1 (10^3-10^6 Hz)."], "ground_state": {"method": "r²SCAN+rVV10", "program": "dft", "energy_above_hull_meV_per_atom": 6, "magnetic_order": "none"}, "notes_on_the_results": {"notes": ["Light that passes straight through the layers has indices of 2.570 and 2.647, which differ by 0.077.", "Of the 1.85 that the ions add to the mean permittivity, 0.57 comes from the vibration at 306 cm⁻¹ (kinetic energy 73% S and 27% As) and 0.52 from that at 308 cm⁻¹ (75% S and 25% As). The polar vibrations' mean frequency, weighted by what each adds and taken over inverse squares, is 199 cm⁻¹. That leaves out those under 84 cm⁻¹, which together add only 0.06.", "The lowest optical vibration's kinetic energy is 59% As and 41% S, and the highest one's 75% S and 25% As.", "The lowest frequency is too near zero to tell whether the crystal would distort, since for such a vibration a real one under 20 cm⁻¹ can't be told from an imaginary one.", "The structure's symmetry forbids piezoelectricity.", "The remaining notes are on the crystal's structure and ground state.", "The crystal lies 6 meV per atom above another structure of this formula, a measured one (COD 9008211) in space group P2_1/c."]}, "run_times": {"this_property": ["r²SCAN+rVV10 finite-difference Γ-point phonons with their ground state (20 atoms, 36 k-points): 20 min on 16 vCPUs (AMD EPYC).", "r²SCAN DFPT permittivity and Born charges with their ground state (20 atoms, 36 k-points, 192-point k-mesh for the field's response in a reduced basis): 9.8 min on 16 vCPUs (Intel Xeon).", "Together these used 8.0 vCPU-hours."]}}